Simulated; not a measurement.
{"formula": "GdAlO3", "space_group": "Pnma", "property": "the electronic and static permittivities, Born charges and optical vibrations at Γ", "method": {"name": "the dielectric response, starting from the crystal as relaxed in r²SCAN+D4", "program": "our DFT code", "run_in": "r²SCAN+D4, with HSE06's ε∞", "as_run": ["Our DFT code calculated the vibrations at Γ and the Born charges in r²SCAN+D4, from the forces and the Berry phases with atoms moved, for the relaxed crystal, in its magnetic order. Perturbation theory here doesn't take that functional with spin, so the electronic permittivity is HSE06's, on the same structure. In our tests HSE06's electronic permittivity was 5% below the measured one in MnO, and 7 to 25% below PBEsol+U's in four oxides."], "by_quantity": ["birefringence: HSE06, on the structure from r²SCAN+D4, of the electrons alone, at long wavelengths; in size", "electronic permittivity: HSE06, on the structure from r²SCAN+D4", "refractive index: HSE06, on the structure from r²SCAN+D4, of the electrons alone, at long wavelengths"], "in_general": "Perturbation theory gives the electronic permittivity and, except in most magnets, the Born charges. Where it can't take the ground state's functional, another stands in. Harmonic vibrations give the ions' part. Against measurements, r²SCAN's electronic permittivity was typically 5% off (HSE06's 2%), at worst 31% high or 66% low, and the top frequency 3%. Across 120 crystals, r²SCAN's static permittivity was typically 4% off below 20, and 21% above. Our DFT code gives the electrons' response and force constants. A repeat uses VASP. Our own scripts take slopes where runs give only forces or Berry phases, impose symmetry and sum rules, find the modes, and apply Gonze and Lee's formulas."}, "notes": ["Our DFT code calculated the vibrations at Γ and the Born charges in r²SCAN+D4, from the forces and the Berry phases with atoms moved, for the relaxed crystal, in its magnetic order. Perturbation theory here doesn't take that functional with spin, so the electronic permittivity is HSE06's, on the same structure. In our tests HSE06's electronic permittivity was 5% below the measured one in MnO, and 7 to 25% below PBEsol+U's in four oxides."], "values": {"electronic_permittivity": "3.93 (in HSE06, on the structure from r²SCAN+D4)", "static_permittivity": 18.8, "refractive_index": "1.981 (in HSE06, on the structure from r²SCAN+D4)", "birefringence": "0.028 (in HSE06, on the structure from r²SCAN+D4)", "lowest_optical_vibration_at_Γ_in_cm⁻¹": "96 (in r²SCAN+D4)", "highest_vibration_at_Γ_without_the_longitudinal_shift_in_cm⁻¹": "754 (in r²SCAN+D4)", "highest_vibration_at_Γ_with_the_longitudinal_shift_in_cm⁻¹": 761}, "structure": {"cell": {"a": 5.292, "b": 7.426, "c": 5.236}, "sites": [["Gd", "4c", 0.039, 0.25, 0.4912], ["Al", "4a", 0, 0, 0], ["O", "4c", 0.4853, 0.25, 0.5739], ["O", "8d", 0.2151, 0.5393, 0.7155]], "relaxed_in": "r²SCAN+D4", "starting_structure": "a measured one from the Crystallography Open Database"}, "notes_on_the_results": {"notes": ["Electronic permittivity ε∞, with the ions held: 3.92 along a, 3.87 along b and 3.98 along c, with a mean of 3.93. Well below the gap and above the vibrations, the mean gives a refractive index of 1.981, and the birefringence is 0.028.", "Born charges in e, as means over directions: Gd +4.09, Al +2.98, O1 −2.36 (principal values −2.62, −2.34 and −2.12), O2 −2.35.", "Static permittivity, with the ions free and the cell held: 19.5 along a, 18.0 along b and 19.0 along c, with a mean of 18.8. Of the 14.9 that the ions add to the mean, 3.27 comes from the vibration at 203 cm⁻¹ (kinetic energy 49% O, 34% Gd and 17% Al), 3.23 from that at 208 cm⁻¹ (51% O, 31% Gd and 18% Al) and 3.15 from that at 203 cm⁻¹ (53% O, 30% Gd and 17% Al). The lowest vibration that adds 0.1 or more is at 131 cm⁻¹ (90% Gd), and adds 0.30. The polar vibrations' mean frequency, weighted by what each adds and taken over inverse squares, is 233 cm⁻¹.", "Optical vibrations at Γ, without the longitudinal shift, run from 96 to 754 cm⁻¹, and number 57. The lowest one's kinetic energy is 94% Gd, and the highest one's 100% O. With the field that a long polar wave brings, the highest frequency in any direction is 761 cm⁻¹, and that vibration's kinetic energy is 65% O and 32% Al.", "For comparison, the crystal was relaxed again and calculated wholly in PBEsol, without dispersion forces. Its volume there is 0.2% larger. That gives a mean electronic permittivity of 4.57 and a static one of 19.9, with the lowest vibration at 95 cm⁻¹."]}, "run_times": {"this_calculation": ["Our DFT code, r²SCAN+D4 finite-difference Γ-point phonons with their ground state (20 atoms, 54 k-points, spin-polarised): 5.2 min on 16 vCPUs (AMD EPYC).", "Our DFT code, r²SCAN+D4 single point with Berry-phase polarisation (20 atoms, 75 k-points, spin-polarised): 79 s on 4 vCPUs (AMD EPYC).", "Our DFT code, r²SCAN+D4 single point with Berry-phase polarisation, 17 runs (20 atoms, 75 k-points, spin-polarised): 38 s to 2.1 min each on 16 vCPUs, summing to 20 min.", "Our DFT code, HSE06 single point (20 atoms, 18 k-points, spin-polarised): 2.6 min on 16 vCPUs (Intel Xeon).", "Our DFT code, HSE06 DFPT permittivity and Born charges with their ground state (20 atoms, 18 k-points, spin-polarised): 6.5 min on 16 vCPUs (AMD EPYC).", "Our DFT code, PBEsol single point, 2 runs (20 atoms, spin-polarised): 40 s (54 k-points) and 1.9 min (200 k-points) on 4 vCPUs (Intel Xeon).", "Our DFT code, PBEsol relaxation (20 atoms, 54 k-points, spin-polarised, 7 steps): 48 s on 16 vCPUs (AMD EPYC).", "Our DFT code, PBEsol single point with band energies, 3 runs (20 atoms, 200 k-points, spin-polarised): from 18 s (bands at 21 k-points) to 53 s (bands at 81 k-points) on 16 vCPUs, summing to 90 s.", "Our DFT code, PBEsol DFPT Γ-point phonons, permittivity and Born charges with their ground state (20 atoms, 54 k-points, 96-point k-mesh for the field's response in a reduced basis, spin-polarised): 7.0 min on 16 vCPUs (AMD EPYC).", "Together these used 12 vCPU-hours."]}}